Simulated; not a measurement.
{"material": "amorphous Sc₀.₆Si₀.₄O₁.₀₃N₀.₄₄ on SiGe₃", "family": "amorphous insulators on silicon, germanium and other cubic channels", "design": {"channel": "SiGe3", "host": "Sc", "guest": "Si", "share": 0.4, "nitrogen": 0.3}, "what": "one cell of amorphous Sc₀.₆Si₀.₄O₁.₀₃N₀.₄₄", "formula": "Sc27N19O48Si18", "method": "Quenched from the melt with the learned potential PET-MAD, which also gave the vibrations, and relaxed with its cell in r²SCAN (our DFT code). The gap with vibrations is from one snapshot, so its difference from the gap at rest is noisy. A gap is at Γ. It passes over one filled level for every 20 anions, and up to as many empty ones that are spread over fewer than ten atoms. The optical permittivity is from r²SCAN in VASP.", "check_against_measurements": {"summary": "This method failed its check, against internal photoemission from one group on 12 channels and photoemission from seven groups on silicon. Between channels, a change in the insulator's conduction edge over the channel's valence edge was 0.68 eV off (root mean square), where 0.5 was allowed and predicting no change gives 0.70. A change of insulator was 0.69 eV off for electrons, against 0.64, and 0.87 for holes, against 0.92. Without silica, both were about twice as far off as predicting no change. Against internal photoemission, the conduction edges of insulators other than silica lay 0.5 eV too low on silicon, on average, and 0.5 eV too high on germanium. Barriers for holes were 0.7 eV too high on average, and Al₂O₃'s and HfO₂'s on silicon 0.9 to 2.3 eV too high. Nine of the alloy channels weren't compared, SiGe among them. The channel's gap, which the barrier for electrons subtracts, is unchecked, as are the density, the permittivity and the bonds.", "properties": {}}, "caveats": ["By our own rule, a cell is partly crystallised if its cations' strongest Bragg peak is over half a perfect crystal's. Glassy ones have 0.15 to 0.4 of it, and some lie between.", "The hybrid's gaps of these glasses can miss those of real films by about 2 eV either way. Silica's is 9.9 eV against a measured 8.9 (Afanas'ev and Stesmans, 2000)."], "quench_ps": 13.8, "partly_crystallised": false, "density_g_cm3": 3.352, "optical_permittivity_zz": 4.091, "gap_ev": {"r2scan": 3.473, "hse06": 4.523, "dielectric_dependent_pbe0": 5.234, "dielectric_dependent_pbe0_with_vibrations": 5.072}, "cations": {"Sc": {"anions_around": 5.963, "median_bond_angstrom": 2.165}, "Si": {"anions_around": 4.111, "median_bond_angstrom": 1.676}}, "largest_force_left_ev_angstrom": 0.025, "structure_from_learned_potential": {"lattice_angstrom": [[11.135, 0.0, 0.0], [0.0, 11.135, 0.0], [0.0, 0.0, 11.135]], "sites_fractional": [["Sc", 0.9279, 0.0322, 0.6707], ["N", 0.8886, 0.6406, 0.6403], ["Si", 0.3795, 0.9097, 0.0063], ["O", 0.9121, 0.8548, 0.2043], ["Si", 0.9225, 0.3693, 0.2814], ["Sc", 0.8438, 0.5758, 0.4711], ["Sc", 0.8988, 0.9149, 0.3829], ["N", 0.7839, 0.8202, 0.9832], ["O", 0.3677, 0.1666, 0.4984], ["N", 0.4024, 0.6524, 0.4097], ["O", 0.7331, 0.9856, 0.1571], ["Sc", 0.3253, 0.1745, 0.0858], ["Si", 0.7106, 0.1868, 0.8522], ["O", 0.0813, 0.6364, 0.8401], ["O", 0.4314, 0.0523, 0.9909], ["N", 0.1876, 0.8382, 0.7371], ["O", 0.5239, 0.8794, 0.0709], ["Si", 0.7915, 0.6663, 0.9866], ["O", 0.0167, 0.9453, 0.5282], ["Sc", 0.4865, 0.3042, 0.5312], ["O", 0.1536, 0.2778, 0.6647], ["O", 0.4906, 0.9487, 0.7583], ["Sc", 0.8383, 0.4722, 0.7554], ["Sc", 0.7161, 0.3589, 0.0457], ["N", 0.2323, 0.4591, 0.8612], ["O", 0.6578, 0.6117, 0.3925], ["O", 0.7876, 0.0793, 0.7793], ["O", 0.258, 0.9373, 0.4582], ["O", 0.7408, 0.332, 0.8432], ["O", 0.424, 0.4856, 0.5966], ["Sc", 0.1036, 0.9232, 0.1533], ["Si", 0.1982, 0.5171, 0.1401], ["O", 0.5871, 0.1629, 0.7715], ["O", 0.4057, 0.2885, 0.9272], ["O", 0.9118, 0.8517, 0.7495], ["Sc", 0.3023, 0.7307, 0.2557], ["Sc", 0.9399, 0.9294, 0.9247], ["O", 0.6889, 0.7648, 0.2012], ["Si", 0.7022, 0.0978, 0.4037], ["N", 0.9842, 0.4065, 0.8391], ["N", 0.6396, 0.4012, 0.2152], ["N", 0.4799, 0.8643, 0.3056], ["Si", 0.8167, 0.7421, 0.7233], ["Sc", 0.5066, 0.5299, 0.3186], ["O", 0.2535, 0.6437, 0.0898], ["N", 0.2774, 0.0656, 0.709], ["Sc", 0.2645, 0.3166, 0.3031], ["Sc", 0.2673, 0.4295, 0.6774], ["Sc", 0.9916, 0.6732, 0.2466], ["Si", 0.3702, 0.6209, 0.5537], ["O", 0.8633, 0.3126, 0.4102], ["Sc", 0.071, 0.2425, 0.8275], ["N", 0.5871, 0.1308, 0.3045], ["O", 0.0583, 0.3126, 0.3058], ["Si", 0.7854, 0.8542, 0.13], ["Sc", 0.5424, 0.7751, 0.4587], ["Sc", 0.6268, 0.0109, 0.6496], ["O", 0.1484, 0.1379, 0.5038], ["Sc", 0.5848, 0.07, 0.1041], ["O", 0.0221, 0.4833, 0.4944], ["N", 0.7114, 0.17, 0.0054], ["O", 0.487, 0.6563, 0.1809], ["O", 0.079, 0.504, 0.0491], ["O", 0.3887, 0.7897, 0.9185], ["N", 0.2809, 0.3874, 0.1171], ["N", 0.6702, 0.1976, 0.523], ["O", 0.8678, 0.3097, 0.1569], ["O", 0.2448, 0.9652, 0.929], ["N", 0.1756, 0.5444, 0.293], ["O", 0.4989, 0.9569, 0.526], ["N", 0.2129, 0.6018, 0.5676], ["O", 0.2939, 0.1414, 0.2547], ["O", 0.8322, 0.0958, 0.333], ["O", 0.0633, 0.0083, 0.3183], ["Sc", 0.4161, 0.0285, 0.3721], ["N", 0.8907, 0.5149, 0.2934], ["Si", 0.0859, 0.5003, 0.8992], ["Si", 0.1576, 0.5175, 0.4452], ["Si", 0.1284, 0.0025, 0.4469], ["O", 0.9094, 0.2141, 0.6048], ["O", 0.7936, 0.6419, 0.8396], ["Si", 0.5487, 0.2829, 0.2584], ["Si", 0.5404, 0.7917, 0.1896], ["O", 0.4917, 0.2299, 0.1321], ["O", 0.7334, 0.969, 0.4828], ["O", 0.1331, 0.786, 0.2662], ["O", 0.6866, 0.8072, 0.6958], ["O", 0.0611, 0.8269, 0.0019], ["O", 0.7729, 0.4172, 0.5926], ["O", 0.193, 0.2358, 0.9584], ["Sc", 0.5224, 0.7793, 0.7877], ["Sc", 0.8541, 0.1264, 0.146], ["O", 0.2945, 0.8879, 0.1259], ["N", 0.4374, 0.7327, 0.634], ["Si", 0.1806, 0.9802, 0.7944], ["N", 0.045, 0.0531, 0.8033], ["Sc", 0.4186, 0.1423, 0.8187], ["O", 0.8822, 0.6425, 0.0981], ["Sc", 0.0439, 0.2966, 0.4942], ["Sc", 0.0735, 0.7088, 0.6694], ["Si", 0.284, 0.3599, 0.9619], ["Sc", 0.3446, 0.9006, 0.626], ["N", 0.4496, 0.3516, 0.3557], ["O", 0.3707, 0.274, 0.6796], ["O", 0.6997, 0.5543, 0.0224], ["O", 0.9808, 0.0452, 0.0615], ["Sc", 0.2024, 0.751, 0.9264], ["Si", 0.7941, 0.2836, 0.5389], ["O", 0.9069, 0.7337, 0.3999], ["Si", 0.2639, 0.1789, 0.6083], ["Sc", 0.7351, 0.5686, 0.2145], ["O", 0.2214, 0.383, 0.4728]]}, "structure_after_r2scan": {"lattice_angstrom": [[11.199, 0.224, -0.284], [0.224, 11.075, 0.081], [-0.284, 0.081, 11.01]], "sites_fractional": [["Sc", 0.9192, 0.0338, 0.6572], ["N", 0.8879, 0.6417, 0.6372], ["Si", 0.3738, 0.9082, 0.0114], ["O", 0.9144, 0.8509, 0.1959], ["Si", 0.9196, 0.3704, 0.276], ["Sc", 0.8474, 0.5779, 0.4674], ["Sc", 0.9055, 0.9123, 0.3781], ["N", 0.7674, 0.8228, 0.9742], ["O", 0.3701, 0.1628, 0.5031], ["N", 0.4086, 0.6503, 0.4182], ["O", 0.7346, 0.9865, 0.1552], ["Sc", 0.3203, 0.1781, 0.0903], ["Si", 0.7087, 0.187, 0.8496], ["O", 0.0758, 0.6444, 0.8294], ["O", 0.4201, 0.0526, 0.9948], ["N", 0.188, 0.8364, 0.7322], ["O", 0.52, 0.8804, 0.0809], ["Si", 0.7815, 0.668, 0.9793], ["O", 0.0246, 0.9461, 0.5262], ["Sc", 0.488, 0.2987, 0.5428], ["O", 0.1542, 0.2777, 0.6634], ["O", 0.4968, 0.9443, 0.7725], ["Sc", 0.8332, 0.4732, 0.7539], ["Sc", 0.6943, 0.3593, 0.0442], ["N", 0.2318, 0.4697, 0.8596], ["O", 0.6642, 0.6157, 0.3998], ["O", 0.7907, 0.0759, 0.7878], ["O", 0.2622, 0.9345, 0.4587], ["O", 0.7408, 0.3303, 0.8362], ["O", 0.4269, 0.4791, 0.606], ["Sc", 0.1008, 0.9198, 0.1468], ["Si", 0.2021, 0.5185, 0.138], ["O", 0.5859, 0.1628, 0.7628], ["O", 0.4102, 0.2941, 0.9259], ["O", 0.9025, 0.8552, 0.7401], ["Sc", 0.306, 0.732, 0.2586], ["Sc", 0.9298, 0.9375, 0.9143], ["O", 0.6961, 0.7676, 0.2048], ["Si", 0.7075, 0.1, 0.4113], ["N", 0.9869, 0.4118, 0.8336], ["N", 0.6335, 0.3989, 0.2176], ["N", 0.4878, 0.8588, 0.3182], ["Si", 0.814, 0.7429, 0.7159], ["Sc", 0.5149, 0.5269, 0.3312], ["O", 0.2642, 0.6414, 0.0941], ["N", 0.2784, 0.0624, 0.7132], ["Sc", 0.2654, 0.318, 0.3084], ["Sc", 0.2677, 0.4291, 0.6787], ["Sc", 0.9915, 0.669, 0.241], ["Si", 0.3734, 0.6181, 0.5617], ["O", 0.867, 0.3141, 0.407], ["Sc", 0.0645, 0.2414, 0.8166], ["N", 0.5868, 0.1243, 0.3092], ["O", 0.056, 0.3118, 0.3042], ["Si", 0.7829, 0.8532, 0.1236], ["Sc", 0.5487, 0.7664, 0.4767], ["Sc", 0.6281, 0.997, 0.6617], ["O", 0.1507, 0.1385, 0.4988], ["Sc", 0.5798, 0.0703, 0.107], ["O", 0.0278, 0.4876, 0.4924], ["N", 0.6981, 0.1733, 0.0041], ["O", 0.504, 0.6529, 0.1891], ["O", 0.081, 0.5202, 0.0431], ["O", 0.3895, 0.7873, 0.9244], ["N", 0.2769, 0.3822, 0.1149], ["N", 0.6759, 0.2095, 0.5188], ["O", 0.8591, 0.312, 0.1514], ["O", 0.2382, 0.9568, 0.931], ["N", 0.1778, 0.5369, 0.2915], ["O", 0.5031, 0.9509, 0.5363], ["N", 0.2169, 0.6033, 0.5656], ["O", 0.2965, 0.1412, 0.2591], ["O", 0.8314, 0.0943, 0.3359], ["O", 0.0621, 0.0059, 0.3126], ["Sc", 0.4196, 0.0264, 0.3761], ["N", 0.8855, 0.517, 0.2878], ["Si", 0.0852, 0.5084, 0.8921], ["Si", 0.1608, 0.5178, 0.4447], ["Si", 0.1313, 0.0024, 0.4442], ["O", 0.9144, 0.2215, 0.6102], ["O", 0.7899, 0.6431, 0.8329], ["Si", 0.5473, 0.2803, 0.2648], ["Si", 0.5467, 0.791, 0.2009], ["O", 0.4861, 0.2301, 0.1366], ["O", 0.7504, 0.9778, 0.502], ["O", 0.1345, 0.7795, 0.2605], ["O", 0.6791, 0.8042, 0.6854], ["O", 0.0573, 0.8285, 0.9921], ["O", 0.7763, 0.4265, 0.584], ["O", 0.1988, 0.2378, 0.9439], ["Sc", 0.5282, 0.7734, 0.8074], ["Sc", 0.8501, 0.1274, 0.147], ["O", 0.2947, 0.8878, 0.1332], ["N", 0.4399, 0.7249, 0.6499], ["Si", 0.1784, 0.9786, 0.7905], ["N", 0.0415, 0.0513, 0.7951], ["Sc", 0.422, 0.1423, 0.8223], ["O", 0.8746, 0.6412, 0.0924], ["Sc", 0.0452, 0.3, 0.4941], ["Sc", 0.0704, 0.7146, 0.6562], ["Si", 0.2857, 0.3622, 0.957], ["Sc", 0.3478, 0.8963, 0.6328], ["N", 0.4519, 0.3499, 0.3625], ["O", 0.3682, 0.2702, 0.6831], ["O", 0.6881, 0.5598, 0.0121], ["O", 0.9708, 0.0471, 0.0556], ["Sc", 0.2013, 0.7497, 0.921], ["Si", 0.7975, 0.2916, 0.5345], ["O", 0.9234, 0.7327, 0.4003], ["Si", 0.2653, 0.1773, 0.6083], ["Sc", 0.7252, 0.5708, 0.2074], ["O", 0.2245, 0.3801, 0.4776]]}, "run_times": ["r²SCAN and HSE06 on the channel's crystal in our DFT code (8 atoms): 227 s on 16 vCPUs (AMD EPYC).", "melt, quench and vibrations of the glass with PET-MAD, 6 runs (112 atoms): 1,580 to 2,376 s each on 4 vCPUs (AMD EPYC, Intel Xeon).", "r²SCAN relaxation of the glass in our DFT code, 6 runs (112 atoms): 109 to 357 s each on 16 vCPUs (AMD EPYC, Intel Xeon).", "levels of the glass in our DFT code, once with HSE06 and twice with dielectric-dependent PBE0, 6 runs (112 atoms): 243 to 431 s each on 16 vCPUs (AMD EPYC, Intel Xeon).", "melt and quench of the insulator on the channel with PET-MAD, 10 runs (238 atoms): 592 to 5,732 s each on 16 vCPUs (AMD EPYC, Intel Xeon).", "r²SCAN relaxation of the stack in our DFT code, 10 runs (238 atoms): 177 to 465 s each on 16 vCPUs (AMD EPYC, Intel Xeon)."]}